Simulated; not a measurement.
{"formula": "SrCaRu2Si4", "space_group": "Pm", "property": "core-level shift in X-ray photoemission", "of": {"line": "Ru 3d", "reference": "ruthenium, in space group 194"}, "method": {"name": "r²SCAN without spin–orbit coupling, with a core electron lifted to the Fermi level on one atom in a supercell of 32 atoms, and the valence electrons relaxed (ΔSCF). Our own script subtracts the reference crystal's result", "program": "VASP 6.6.1", "known_error": "In our tests on 43 lines of metals it missed the measured shifts by 0.3 eV on average, and Pd's and Pt's in intermetallics were about 0.6 too high."}, "notes": ["The sites of Ru are numbered as the structure lists them, and a value without a site is the mean over its atoms.", "A positive shift is a higher binding energy than the reference's. The initial-state part is from the level's depth in the ground state, and the screening part is positive where the hole is screened less well than in the reference. Satellites, vibrations and surfaces are left out.", "The level's depth is from the crystal's own cell, and the screening part from two runs of the supercell with the same settings, with the hole and without. There the hole's atom is a species of its own, and the others may have softer PAW files.", "The reference was calculated at its measured structure."], "values": {"binding_energy_from_the_fermi_level_eV": 279.32, "binding_energy_shift_eV": -0.68, "initial_state_part_eV": -0.94, "screening_part_eV": 0.26, "binding_energy_from_the_fermi_level_by_site_eV": {"Ru1": 279.35, "Ru2": 279.29}, "binding_energy_shift_by_site_eV": {"Ru1": -0.65, "Ru2": -0.71}, "initial_state_part_by_site_eV": {"Ru1": -0.93, "Ru2": -0.95}, "screening_part_by_site_eV": {"Ru1": 0.28, "Ru2": 0.25}, "counted_from": "the Fermi level", "reference_counted_from": "the Fermi level"}, "structure": {"cell": {"a": 4.582, "b": 3.994, "c": 8.355, "beta": 102.56}, "sites": [["Sr", "1a", 0, 0, 0], ["Ca", "1b", 0.1582, 0.5, 0.3949], ["Ru", "1a", 0.6969, 0, 0.5796], ["Ru", "1b", 0.456, 0.5, 0.8048], ["Si", "1a", 0.2458, 0, 0.6822], ["Si", "1a", 0.6101, 0, 0.2886], ["Si", "1b", 0.5477, 0.5, 0.1068], ["Si", "1b", 0.9075, 0.5, 0.6997]], "relaxed_in": "r²SCAN", "starting_structure": "a calculated one from the Open Quantum Materials Database"}, "ground_state": {"method": "r²SCAN", "program": "our DFT code", "energy_above_hull_meV_per_atom": 11, "magnetic_order": "none"}, "run_times": {"this_property": ["VASP, r²SCAN ground state with its core levels, 2 runs: 35 s (2 atoms, 9,216 k-points) and 2.8 min (8 atoms, 616 k-points) on 16 vCPUs (AMD EPYC).", "VASP, r²SCAN ΔSCF core-level binding energy from a ground state and a core-hole run, 3 runs: from 4.9 min to 10 min (both of those: 32 atoms, 36 k-points) on 16 vCPUs, summing to 22 min.", "Together these used 6.9 vCPU-hours.", "Its runs, timed or not, include those on its reference."]}}